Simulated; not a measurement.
{"material": "Zn(0001) on MoB(112) (α-MoB structure)", "family": "metal films on borides", "design": {"metal": "Zn(0001)", "substrate": "MoB(112)"}, "interface": "Zn(0001) on MoB(112) (α-MoB structure)", "metal_structure": "hcp", "model": "A clean film on a clean face, at 0 K. It is strained to a common cell with at least six of its atoms to a layer, and never to a smaller one or a multiple of that, even where the two lattices match, so it usually meets the face at many different sites. The work of adhesion is the work to part them, or twice the metal's surface energy if that is less. The contact angle follows from it by the Young–Dupré equation.", "method": "r²SCAN+rVV10 with PAW at 450 eV, in the DFT code. The learned potential PET-MAD searched for the face's reconstruction and the film's placing, and DFT relaxed the lowest that it found, with the ceramic's lower half held and the film's outer layers rigid. There is no dipole correction. Each material's crystal and surface energy, and an insulator's band edges, were calculated once beforehand, and aren't among this design's timed runs.", "check_against_measurements": {"summary": "The work of adhesion was compared with published wetting, mostly read at second hand (Samsonov 1973, Passerone 2006 and 2007, and others). Nearly all is of liquid drops, whose works were divided by 0.78, the median ratio of the liquids' measured tensions to the calculated surface energies. On 18 pairs, changes were 1.21 J/m² off, against 1.36 for predicting none. All 18 were calculated to wet fully, though 13 were measured at over 90°, perhaps on oxidised faces. Each value is then twice the metal's surface energy, whatever the substrate. With one disputed pair, Cu on TiB₂, the method is no better than predicting no change. The height is unchecked. Those pairs are all on TiB₂, ZrB₂ and HfB₂, so the other borides are unchecked, as are films of Sb, Bi and compounds.", "properties": {"work of adhesion": {"bar": "missed, with an error in a change of 1.21 J/m² where at most 0.45 was allowed, and 55% of signs right where 80% were needed", "least_change_taken_as_resolved": "1.3 J/m²"}}}, "known_limit": "The work to part is the strained film's, while the metal's surface energy is the unstrained one. The contact angle, the cap on the work of adhesion and any interface energy therefore mix the two, and may be biased where the strain changes the film's area by over 5%, as it does in this cell. The size of that bias wasn't calculated.", "caution": "Some of these results are doubtful; see the notes after them.", "work_of_adhesion_J_per_m2": 1.15, "work_to_part_J_per_m2": 2.16, "work_to_part_before_sides_relax_J_per_m2": 3.25, "work_to_part_by_PET_MAD_J_per_m2": 2.15, "given_back_as_sides_relax_J_per_m2": {"film": 0.8, "ceramic": 0.29}, "contact_angle_degrees": 0, "metal_surface_energy_J_per_m2": 0.58, "ceramic_surface_energy_mean_of_both_faces_J_per_m2": 3.06, "first_layer_above_highest_ceramic_atom_angstrom": 2.0, "first_layer_to_nearest_ceramic_atom": {"Zn–B": {"least_angstrom": 2.14, "mean_angstrom": 2.63, "film_atoms": 14, "film_atoms_near_the_least": 8, "near_means_within_angstrom": 0.35}, "Zn–Mo": {"least_angstrom": 2.67, "mean_angstrom": 2.87, "film_atoms": 14, "film_atoms_near_the_least": 12, "near_means_within_angstrom": 0.35}}, "in_the_top_angstrom_of_a_cell_of_the_bare_face": "4 B and 4 Mo", "area_angstrom2": 77.0, "film_principal_strains": [-0.0294, -0.0452], "angle_as_laid_between_film_shortest_in_plane_bond_and_face_shortest_repeat_degrees": 29.6, "k_mesh": [6, 2, 1], "crystals": ["MoB is indexed in I41/amd, with a = 3.111 Å, c = 16.931 Å, as DFT relaxed it. It started from the Crystallography Open Database's entry 9008953, which PET-MAD relaxed first."], "structure_relaxed_by_PET_MAD": {"cell_angstrom": [[4.4, 0.0, 0.0], [0.0, 17.493, 0.0], [0.0, 0.0, 27.964]], "elements": ["B", "B", "B", "B", "Mo", "Mo", "Mo", "Mo", "Mo", "Mo", "Mo", "Mo", "B", "B", "B", "B", "B", "B", "B", "B", "Mo", "Mo", "Mo", "Mo", "Mo", "Mo", "Mo", "Mo", "B", "B", "B", "B", "B", "B", "B", "B", "Mo", "Mo", "Mo", "Mo", "Mo", "Mo", "Mo", "Mo", "B", "B", "B", "B", "B", "B", "B", "B", "Mo", "Mo", "Mo", "Mo", "Mo", "Mo", "Mo", "Mo", "B", "B", "B", "B", "Zn", "Zn", "Zn", "Zn", "Zn", "Zn", "Zn", "Zn", "Zn", "Zn", "Zn", "Zn", "Zn", "Zn", "Zn", "Zn", "Zn", "Zn", "Zn", "Zn", "Zn", "Zn", "Zn", "Zn", "Zn", "Zn", "Zn", "Zn", "Zn", "Zn", "Zn", "Zn", "Zn", "Zn", "Zn", "Zn", "Zn", "Zn", "Zn", "Zn", "Zn", "Zn", "Zn", "Zn", "Zn", "Zn", "Zn", "Zn", "Zn", "Zn", "Zn", "Zn", "Zn", "Zn", "Zn", "Zn"], "positions_angstrom": [[3.287, 6.449, 5.5], [3.287, 15.196, 5.5], [0.013, 2.076, 5.5], [0.013, 10.822, 5.5], [2.21, 2.667, 5.799], [2.21, 11.414, 5.799], [1.09, 7.04, 5.798], [1.09, 15.786, 5.798], [3.294, 0.04, 6.126], [3.294, 8.787, 6.126], [0.007, 4.414, 6.125], [0.007, 13.161, 6.125], [2.228, 5.077, 5.868], [2.228, 13.824, 5.868], [1.072, 0.704, 5.869], [1.072, 9.451, 5.869], [1.094, 5.819, 7.602], [1.094, 14.566, 7.602], [2.205, 1.445, 7.602], [2.205, 10.192, 7.602], [0.027, 2.12, 7.812], [0.027, 10.866, 7.812], [3.273, 6.493, 7.812], [3.273, 15.239, 7.812], [1.1, 8.232, 8.207], [1.1, 16.979, 8.207], [2.2, 3.859, 8.207], [2.2, 12.606, 8.207], [0.0, 4.54, 8.384], [0.0, 13.287, 8.384], [3.3, 0.167, 8.384], [3.3, 8.913, 8.384], [3.293, 5.258, 9.744], [3.304, 14.003, 9.75], [0.004, 0.881, 9.765], [0.0, 9.634, 9.765], [2.207, 1.575, 9.945], [2.204, 10.325, 9.927], [1.088, 5.954, 9.926], [1.104, 14.695, 9.933], [3.28, 7.666, 10.325], [3.3, 16.408, 10.347], [0.016, 3.292, 10.322], [0.015, 12.041, 10.308], [2.201, 3.983, 10.514], [2.208, 12.735, 10.544], [1.087, 8.356, 10.542], [1.096, 17.098, 10.555], [1.085, 4.715, 11.895], [1.122, 13.458, 11.955], [2.202, 0.302, 11.884], [2.192, 9.074, 11.889], [-0.014, 1.034, 12.06], [-0.008, 9.786, 12.037], [3.287, 5.406, 11.999], [3.329, 14.162, 12.02], [1.051, 7.132, 12.459], [1.084, 15.87, 12.484], [2.236, 2.818, 12.441], [2.24, 11.507, 12.442], [0.025, 3.42, 12.569], [0.052, 12.134, 12.496], [3.259, 7.792, 12.566], [3.27, 16.51, 12.642], [4.282, 17.255, 14.674], [6.351, 15.939, 15.286], [4.669, 19.851, 14.478], [6.517, 18.188, 14.039], [5.293, 22.424, 14.106], [7.145, 21.183, 15.22], [5.317, 24.724, 15.419], [7.532, 24.095, 14.398], [4.218, 27.106, 15.408], [6.425, 26.669, 14.028], [4.174, 29.584, 14.565], [6.425, 28.685, 15.505], [4.094, 32.228, 14.684], [6.274, 31.053, 14.227], [5.21, 18.583, 16.848], [7.438, 17.346, 17.197], [5.041, 21.152, 16.754], [7.309, 19.781, 17.715], [5.145, 23.508, 17.798], [7.32, 22.297, 17.684], [5.189, 26.017, 17.732], [7.431, 24.795, 16.887], [5.143, 28.603, 17.729], [7.355, 27.283, 17.734], [5.191, 31.017, 16.782], [7.366, 29.884, 17.743], [5.219, 16.086, 17.78], [7.43, 32.302, 17.38], [4.412, 17.311, 20.094], [6.612, 16.061, 20.094], [4.412, 19.81, 20.094], [6.612, 18.56, 20.094], [4.412, 22.309, 20.094], [6.612, 21.06, 20.094], [4.412, 24.808, 20.094], [6.612, 23.559, 20.094], [4.412, 27.307, 20.094], [6.612, 26.058, 20.094], [4.412, 29.806, 20.094], [6.612, 28.557, 20.094], [4.412, 32.305, 20.094], [6.612, 31.056, 20.094], [5.145, 18.56, 22.464], [7.345, 17.311, 22.464], [5.145, 21.06, 22.464], [7.345, 19.81, 22.464], [5.145, 23.559, 22.464], [7.345, 22.309, 22.464], [5.145, 26.058, 22.464], [7.345, 24.808, 22.464], [5.145, 28.557, 22.464], [7.345, 27.307, 22.464], [5.145, 31.056, 22.464], [7.345, 29.806, 22.464], [5.145, 16.061, 22.464], [7.345, 32.305, 22.464]]}, "structure_relaxed_by_DFT": {"cell_angstrom": [[4.4, 0.0, 0.0], [0.0, 17.493, 0.0], [0.0, 0.0, 27.964]], "elements": ["B", "B", "B", "B", "Mo", "Mo", "Mo", "Mo", "Mo", "Mo", "Mo", "Mo", "B", "B", "B", "B", "B", "B", "B", "B", "Mo", "Mo", "Mo", "Mo", "Mo", "Mo", "Mo", "Mo", "B", "B", "B", "B", "B", "B", "B", "B", "Mo", "Mo", "Mo", "Mo", "Mo", "Mo", "Mo", "Mo", "B", "B", "B", "B", "B", "B", "B", "B", "Mo", "Mo", "Mo", "Mo", "Mo", "Mo", "Mo", "Mo", "B", "B", "B", "B", "Zn", "Zn", "Zn", "Zn", "Zn", "Zn", "Zn", "Zn", "Zn", "Zn", "Zn", "Zn", "Zn", "Zn", "Zn", "Zn", "Zn", "Zn", "Zn", "Zn", "Zn", "Zn", "Zn", "Zn", "Zn", "Zn", "Zn", "Zn", "Zn", "Zn", "Zn", "Zn", "Zn", "Zn", "Zn", "Zn", "Zn", "Zn", "Zn", "Zn", "Zn", "Zn", "Zn", "Zn", "Zn", "Zn", "Zn", "Zn", "Zn", "Zn", "Zn", "Zn", "Zn", "Zn", "Zn", "Zn"], "positions_angstrom": [[3.287, 6.449, 5.5], [3.287, 15.196, 5.5], [0.013, 2.076, 5.5], [0.013, 10.822, 5.5], [2.21, 2.667, 5.799], [2.21, 11.414, 5.799], [1.09, 7.04, 5.798], [1.09, 15.786, 5.798], [3.294, 0.04, 6.126], [3.294, 8.787, 6.126], [0.007, 4.414, 6.125], [0.007, 13.161, 6.125], [2.228, 5.077, 5.868], [2.228, 13.824, 5.868], [1.072, 0.704, 5.869], [1.072, 9.451, 5.869], [1.094, 5.819, 7.602], [1.094, 14.566, 7.602], [2.205, 1.445, 7.602], [2.205, 10.192, 7.602], [0.027, 2.12, 7.812], [0.027, 10.866, 7.812], [3.273, 6.493, 7.812], [3.273, 15.239, 7.812], [1.1, 8.232, 8.207], [1.1, 16.979, 8.207], [2.2, 3.859, 8.207], [2.2, 12.606, 8.207], [0.0, 4.54, 8.384], [0.0, 13.287, 8.384], [3.3, 0.167, 8.384], [3.3, 8.913, 8.384], [3.295, 5.257, 9.734], [3.311, 14.006, 9.738], [0.002, 0.876, 9.748], [-0.001, 9.631, 9.747], [2.2, 1.56, 9.913], [2.202, 10.312, 9.898], [1.094, 5.94, 9.904], [1.11, 14.681, 9.908], [3.276, 7.664, 10.323], [3.304, 16.408, 10.352], [0.011, 3.293, 10.325], [0.024, 12.047, 10.318], [2.196, 3.982, 10.516], [2.214, 12.728, 10.527], [1.093, 8.356, 10.526], [1.102, 17.093, 10.54], [1.094, 4.692, 11.894], [1.142, 13.433, 11.943], [2.191, 0.29, 11.882], [2.2, 9.072, 11.88], [-0.029, 1.017, 12.033], [0.0, 9.773, 11.996], [3.31, 5.396, 11.99], [3.348, 14.142, 12.003], [1.046, 7.136, 12.427], [1.072, 15.865, 12.432], [2.224, 2.779, 12.392], [2.279, 11.505, 12.414], [0.006, 3.398, 12.576], [0.079, 12.104, 12.535], [3.272, 7.792, 12.57], [3.267, 16.488, 12.677], [4.289, 17.275, 14.703], [6.366, 15.966, 15.251], [4.678, 19.812, 14.456], [6.534, 18.18, 14.055], [5.25, 22.445, 14.113], [7.259, 21.377, 15.04], [5.232, 24.81, 15.352], [7.453, 24.081, 14.376], [4.113, 27.206, 15.309], [6.328, 26.696, 14.025], [4.007, 29.744, 14.615], [6.268, 28.742, 15.4], [4.081, 32.314, 14.657], [6.213, 31.111, 14.186], [5.156, 18.656, 16.859], [7.382, 17.408, 17.27], [5.071, 21.223, 16.611], [7.278, 19.875, 17.626], [5.13, 23.553, 17.729], [7.313, 22.357, 17.612], [5.146, 26.062, 17.668], [7.382, 24.874, 16.844], [5.112, 28.646, 17.692], [7.313, 27.312, 17.678], [5.165, 31.083, 16.768], [7.341, 29.895, 17.596], [5.17, 16.137, 17.664], [7.386, 32.338, 17.473], [4.403, 17.335, 20.0], [6.603, 16.085, 20.0], [4.403, 19.834, 20.0], [6.603, 18.584, 20.0], [4.403, 22.333, 20.0], [6.603, 21.084, 20.0], [4.403, 24.832, 20.0], [6.603, 23.583, 20.0], [4.403, 27.331, 20.0], [6.603, 26.082, 20.0], [4.403, 29.83, 20.0], [6.603, 28.581, 20.0], [4.403, 32.329, 20.0], [6.603, 31.08, 20.0], [5.136, 18.584, 22.37], [7.336, 17.335, 22.37], [5.136, 21.084, 22.37], [7.336, 19.834, 22.37], [5.136, 23.583, 22.37], [7.336, 22.333, 22.37], [5.136, 26.082, 22.37], [7.336, 24.832, 22.37], [5.136, 28.581, 22.37], [7.336, 27.331, 22.37], [5.136, 31.08, 22.37], [7.336, 29.83, 22.37], [5.136, 16.085, 22.37], [7.336, 32.329, 22.37]]}, "work_of_adhesion_is_capped": "The calculated work to part is larger than the metal's own work of cohesion, so the work of adhesion is the latter. The work to part is the interface's, and a margin of under about 0.1 J/m² doesn't settle which would break first.", "notes_on_the_results": {"warnings": ["The first layer's atoms have moved sideways against one another by 0.5 Å in rms, so that layer has turned or rearranged under the rest of the film, and the results are for that structure. In PET-MAD this placing takes 2.15 J/m² to part, against a median of 2.11 for all 16.", "In every placing that PET-MAD tried, some atom left its layer, so this interface is not abrupt."]}, "run_times": ["search of a film's placings with PET-MAD (120 atoms): 133 s on 16 vCPUs (Intel Xeon).", "r²SCAN+rVV10 relaxation of a slab, 5 runs (56 to 120 atoms): 103 to 784 s each on 16 vCPUs (Intel Xeon)."]}